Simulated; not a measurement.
{"property": "hyperfine couplings of a paramagnetic defect, as ESR and ENDOR would see them", "host": "bixbyite In₂O₃", "formula": "In2O3", "defect": "N on a site of O", "symbol": "N_O", "charge": 2, "spin_S": "1/2", "method": "Every coupling is calculated by DFT, and not measured, in the plane-wave PAW program VASP 6.6.1 (a patched build), with the tensors as in Szász, Hornos, Marsman and Gali (Phys. Rev. B 88, 075202). Each is under its method's name: the screened hybrid HSE06; DD-PBE0, an unscreened hybrid with a share of 1/ε∞ = 0.232 of exact exchange (with ε∞ from r²SCAN in our DFT code); the meta-GGA r²SCAN; or the GGA PBEsol. With less exact exchange a trapped carrier tends to spread further. The cell has 160 sites, on r²SCAN's lattice from our DFT code, with one mean-value k-point, a cutoff of 400 eV and the PAW files In_d, N and O. The starting structure and the spin came from an earlier search over sites, shapes and spins, in r²SCAN and HSE06 in our DFT code. HSE06 relaxed it at that spin, aiming at forces under 0.05 eV/Å. Each method was then made self-consistent at that one structure and spin, from HSE06's orbitals. To show the one k-point's error, which is probably smaller in the hybrids, PBEsol was also run on a 2×2×2 Monkhorst–Pack mesh. The contact term includes VASP's perturbative term for the core's polarisation at N and O, which VASP finds with a GGA's potential in every method. It leaves out the frozen core's polarisation at In. The calculation is scalar-relativistic, with no spin–orbit coupling, and so has no g shift and no orbital term. It has no vibrations either. Nuclear spins, moments and abundances are from EasySpin's table, after Stone (IAEA INDC(NDS)-0658 and 0650).", "lab_check": "For nuclei other than transition-metal guests' own, the method passed its check against 73 measured couplings of 45 centres: HSE06's median error in a coupling's size was 7%, with 65 within 30%. DD-PBE0's was 7%, r²SCAN's 10% and PBEsol's 19%. HSE06's median error in 16 measured quadrupole couplings' sizes was 8%, and 58 of 71 centres had the point group of their source's model. Signs weren't checked, and many of the measured values were read from abstracts or from others' tables. Another 8 measured centres have no finished calculation.", "known_error": "In tests in HSE06 on a few centres, the largest coupling of the atom with the most spin changed by up to 7% in a cell twice as large (5 centres, in SiC, AlN, Si₃N₄ and HfO₂), by up to 3% with a higher cutoff and finer grids (9 centres), and by under 1% when relaxed further (10). In the first two of those tests, weaker couplings changed by up to 11% and 6%. All of those were at the Γ point. For five more centres in smaller cells of InGaZnO₄, In₂O₃ and ZnO, three of them at a mean-value point, the higher cutoff and finer grids changed none by over 4%. In narrower gaps the spin reaches further, and the errors are larger: for Se⁺ in Si, in PBEsol, 512 sites on a mesh changed the nearest Si's coupling by about 20%, and a weaker one by over a factor of two. Each PAW file was tested on a few small radicals or free ions, against all-electron X2C in PySCF in the same functional, with the coupling's operator by our own code. Each isotope below has VASP's error in a for the worst test with s-like spin, and for the worst with pure p or d spin, whose a comes from polarisation alone, where there was such a test. Those errors are percentages of the all-electron HSE06 value, and a positive one lies on the side away from zero. With p or d spin, much of r²SCAN's and PBEsol's difference from HSE06 in a is this error in the core's treatment, so b and the atoms' spins compare the functionals more fairly. The field gradients weren't tested in that way. Quadrupole couplings of B, Zn, Ga, Ge and In may be somewhat off. Searching 61 defects again, with three times the random moves, found a lower state at 7 of their 183 stable charges (4%).", "definitions": "Couplings are for H = S·A·I, with the state's whole spin S, and include the sign of the isotope's magnetic moment. The isotropic part a is the contact term. The axial part b is half of the dipolar principal value of largest size, so an axial tensor has a + 2b along its axis and a − b across it. At g = 2, 28.0 MHz splits a line by 1 mT. Vzz is the electric field gradient's principal value of largest size, and η is |Vxx − Vyy|/|Vzz|. In the methods other than HSE06, b and Vzz are from the principal values whose axes lie nearest to HSE06's. An atom's spin is the net spin, in electrons, of all the space that is nearer to it than to any other atom, so a vacancy's is shared among its neighbours. The parts by angular momentum are those within its PAW sphere, which misses much of a diffuse orbital and can take in some of a neighbour's. Places are in Å from the defect's middle. They and the axes are in the Cartesian frame of the primitive cell below. A small v is a vacancy.", "structure_in_HSE06": {"in_words": "One N lies 0.77 Å from a 4-fold site of O, with 1 O at 1.39 Å and 3 In at 2.29 to 2.32 Å. Of the host's other atoms, these have drawn apart: In–O from 2.23 to 3.28 Å.", "atoms_as_element_x_y_z_spin": ["N 0.00 0.00 0.00 0.65", "O -0.94 -1.02 -0.05 0.26", "In -0.61 1.95 1.04 0.00", "In -0.52 -0.58 -2.18 0.01", "In 2.04 -0.33 1.07 0.00", "O 0.80 0.96 2.40 0.04", "O 0.92 -1.83 2.07 0.00", "O -2.01 0.63 2.08 0.00"]}, "spin_on_all_atoms_by_element": {"HSE06": {"In": 0.01, "N": 0.65, "O": 0.35}, "DD-PBE0": {"In": 0.01, "N": 0.64, "O": 0.35}, "r²SCAN": {"In": 0.01, "N": 0.63, "O": 0.36}, "PBEsol": {"In": 0.02, "N": 0.57, "O": 0.4}, "PBEsol on the mesh": {"In": 0.02, "N": 0.57, "O": 0.4}}, "isotopes": {"¹⁴N": {"I": "1", "γ/2π_MHz/T": 3.078, "Q_barn": 0.02044, "natural_abundance_percent": 99.632, "tests_on_radicals": {"with s-like spin": {"all_electron_a_in_HSE06_MHz": 127, "VASP's_error_percent": {"HSE06": 2, "r²SCAN": 13, "PBEsol": 5}}, "with pure p spin": {"all_electron_a_in_HSE06_MHz": 26.2, "VASP's_error_percent": {"HSE06": 6, "r²SCAN": 67, "PBEsol": 22}}, "VASP's_error_in_b_in_HSE06_percent": 3}}, "¹¹⁵In": {"I": "9/2", "γ/2π_MHz/T": 9.386, "Q_barn": 0.77, "natural_abundance_percent": 95.71, "tests_on_radicals": {"with s-like spin": {"all_electron_a_in_HSE06_MHz": 3007, "VASP's_error_percent": {"HSE06": -3, "r²SCAN": 0, "PBEsol": 1}}, "with pure p spin": {"all_electron_a_in_HSE06_MHz": -489, "VASP's_error_percent": {"HSE06": -3, "r²SCAN": 2, "PBEsol": -2}}, "VASP's_error_in_b_in_HSE06_percent": 0}}, "¹⁷O": {"I": "5/2", "γ/2π_MHz/T": -5.774, "Q_barn": -0.0256, "natural_abundance_percent": 0.038, "tests_on_radicals": {"with s-like spin": {"all_electron_a_in_HSE06_MHz": -275, "VASP's_error_percent": {"HSE06": 3, "r²SCAN": 15, "PBEsol": 6}}, "with pure p spin": {"all_electron_a_in_HSE06_MHz": -58.8, "VASP's_error_percent": {"HSE06": 5, "r²SCAN": 69, "PBEsol": 19}}, "VASP's_error_in_b_in_HSE06_percent": 2}}}, "about_the_shells": "No symmetry was imposed on the runs. The approximate point group has those of the crystal's operations that keep the nearby atoms within 0.07 Å (0.2 Å in a flexible network, if its bonds match), and the main spins and their couplings within 15%, in HSE06 or on a mesh if one was run. Spins and tensors are averaged over it, since the supercell and its k-point often have less symmetry than the defect. Where they split like nuclei by more than that, the group found is too low. A shell is the nuclei of one element that lie about as far from the defect's middle and whose principal values match within about 5% of the largest, by symmetry or by chance. Its values are their mean, and its place, neighbours and axis are those of one of them. Only the defect's own atoms, those with the most spin and the most strongly coupled are given, and none that lies nearly as close to the defect's image in the next cell. The values are for one frozen structure, whose spin can be gathered on fewer atoms than ESR finds. A real centre that hops or tunnels between like distortions shows their average, and one on another of the host's sites may differ.", "approximate_point_group": "C1", "shells": [{"nucleus": "¹⁴N", "count": 1, "role": "the defect's own and the one with the most spin in HSE06", "place_Å": "0.00 0.00 0.00", "neighbours": "1 O at 1.39 Å and 3 In at 2.29 to 2.32 Å", "spin_on_each_atom": {"HSE06": 0.645, "DD-PBE0": 0.642, "r²SCAN": 0.633, "PBEsol": 0.574, "PBEsol on the mesh": 0.574}, "spin_in_its_sphere_in_HSE06": {"s": 0.017, "p": 0.435}, "isotropic_a_MHz": {"HSE06": 26.5, "DD-PBE0": 25.5, "r²SCAN": 47.8, "PBEsol": 18.7, "PBEsol on the mesh": 18.7}, "core's_part_of_a_in_HSE06_MHz": -33.8, "axial_b_MHz": {"HSE06": 33.5, "DD-PBE0": 33.4, "r²SCAN": 33.7, "PBEsol": 29.1, "PBEsol on the mesh": 29.1}, "principal_values_in_HSE06_MHz": [93.5, -8.71, -5.27], "axis_of_b_in_HSE06": "0.00 -0.03 1.00", "quadrupole_coupling_eQVzz/h_MHz": {"HSE06": -6.56, "DD-PBE0": -6.54, "r²SCAN": -6.44, "PBEsol": -5.83, "PBEsol on the mesh": -5.83}, "η_in_HSE06": 0.52}, {"nucleus": "¹¹⁵In", "count": 1, "place_Å": "-0.52 -0.58 -2.18", "from_the_nearest_atom_with_the_most_spin_Å": 2.32, "neighbours": "5 O at 2.09 to 2.21 Å and 1 N at 2.32 Å", "spin_on_each_atom": {"HSE06": 0.01, "DD-PBE0": 0.011, "r²SCAN": 0.011, "PBEsol": 0.018, "PBEsol on the mesh": 0.018}, "spin_in_its_sphere_in_HSE06": {"s": -0.009, "p": -0.006, "d": 0.016}, "isotropic_a_MHz": {"HSE06": -219, "DD-PBE0": -212, "r²SCAN": -217, "PBEsol": -109, "PBEsol on the mesh": -108}, "axial_b_MHz": {"HSE06": 13.2, "DD-PBE0": 13.2, "r²SCAN": 11.8, "PBEsol": 11.8, "PBEsol on the mesh": 11.7}, "principal_values_in_HSE06_MHz": [-236, -228, -193], "axis_of_b_in_HSE06": "0.63 0.71 0.32", "quadrupole_coupling_eQVzz/h_MHz": {"HSE06": 266, "DD-PBE0": 266, "r²SCAN": 261, "PBEsol": 269, "PBEsol on the mesh": 269}, "η_in_HSE06": 0.31}, {"nucleus": "¹⁷O", "count": 1, "place_Å": "-0.94 -1.02 -0.06", "from_the_nearest_atom_with_the_most_spin_Å": 1.39, "neighbours": "1 N at 1.39 Å and 2 In at 2.21 to 2.48 Å", "spin_on_each_atom": {"HSE06": 0.256, "DD-PBE0": 0.256, "r²SCAN": 0.249, "PBEsol": 0.258, "PBEsol on the mesh": 0.258}, "spin_in_its_sphere_in_HSE06": {"s": 0.005, "p": 0.214}, "isotropic_a_MHz": {"HSE06": -26.6, "DD-PBE0": -25.3, "r²SCAN": -41.6, "PBEsol": -12.6, "PBEsol on the mesh": -12.5}, "core's_part_of_a_in_HSE06_MHz": 38.4, "axial_b_MHz": {"HSE06": -46.7, "DD-PBE0": -46.7, "r²SCAN": -44.5, "PBEsol": -44.5, "PBEsol on the mesh": -44.5}, "principal_values_in_HSE06_MHz": [-120, 21.9, 18.4], "axis_of_b_in_HSE06": "-0.05 -0.07 1.00", "quadrupole_coupling_eQVzz/h_MHz": {"HSE06": -10.8, "DD-PBE0": -10.8, "r²SCAN": -10.8, "PBEsol": -10.1, "PBEsol on the mesh": -10.1}, "η_in_HSE06": 0.89}, {"nucleus": "¹¹⁵In", "count": 1, "place_Å": "-0.61 1.95 1.04", "from_the_nearest_atom_with_the_most_spin_Å": 2.29, "neighbours": "5 O at 2.14 to 2.19 Å and 1 N at 2.29 Å", "spin_on_each_atom": {"HSE06": -0.002, "DD-PBE0": -0.002, "r²SCAN": -0.003, "PBEsol": -0.001, "PBEsol on the mesh": -0.001}, "spin_in_its_sphere_in_HSE06": {"s": -0.004, "p": -0.002, "d": 0.002}, "isotropic_a_MHz": {"HSE06": -105, "DD-PBE0": -102, "r²SCAN": -122, "PBEsol": -103, "PBEsol on the mesh": -106}, "axial_b_MHz": {"HSE06": 2.5, "DD-PBE0": 2.53, "r²SCAN": 2.04, "PBEsol": 2.68, "PBEsol on the mesh": 2.64}, "principal_values_in_HSE06_MHz": [-108, -106, -99.6], "axis_of_b_in_HSE06": "-0.14 0.99 0.00", "quadrupole_coupling_eQVzz/h_MHz": {"HSE06": 125, "DD-PBE0": 125, "r²SCAN": 117, "PBEsol": 121, "PBEsol on the mesh": 121}, "η_in_HSE06": 0.52}, {"nucleus": "¹¹⁵In", "count": 1, "place_Å": "2.04 -0.33 1.07", "from_the_nearest_atom_with_the_most_spin_Å": 2.32, "neighbours": "5 O at 2.11 to 2.23 Å and 1 N at 2.32 Å", "spin_on_each_atom": {"HSE06": -0.002, "DD-PBE0": -0.001, "r²SCAN": -0.002, "PBEsol": 0.0, "PBEsol on the mesh": 0.0}, "spin_in_its_sphere_in_HSE06": {"s": -0.004, "p": -0.001, "d": 0.003}, "isotropic_a_MHz": {"HSE06": -99.7, "DD-PBE0": -97.8, "r²SCAN": -114, "PBEsol": -94.3, "PBEsol on the mesh": -93.6}, "axial_b_MHz": {"HSE06": 2.63, "DD-PBE0": 2.67, "r²SCAN": 1.97, "PBEsol": 2.65, "PBEsol on the mesh": 2.72}, "principal_values_in_HSE06_MHz": [-103, -101, -94.5], "axis_of_b_in_HSE06": "0.96 -0.03 0.26", "quadrupole_coupling_eQVzz/h_MHz": {"HSE06": 148, "DD-PBE0": 147, "r²SCAN": 138, "PBEsol": 136, "PBEsol on the mesh": 136}, "η_in_HSE06": 0.59}, {"nucleus": "¹⁷O", "count": 1, "place_Å": "0.80 0.96 2.40", "from_the_nearest_atom_with_the_most_spin_Å": 2.71, "neighbours": "4 In at 2.16 to 2.23 Å", "spin_on_each_atom": {"HSE06": 0.044, "DD-PBE0": 0.044, "r²SCAN": 0.05, "PBEsol": 0.058, "PBEsol on the mesh": 0.058}, "spin_in_its_sphere_in_HSE06": {"s": 0.002, "p": 0.038}, "isotropic_a_MHz": {"HSE06": -15.5, "DD-PBE0": -15.2, "r²SCAN": -16.7, "PBEsol": -13.3, "PBEsol on the mesh": -13.1}, "core's_part_of_a_in_HSE06_MHz": 6.29, "axial_b_MHz": {"HSE06": -7.82, "DD-PBE0": -7.84, "r²SCAN": -8.8, "PBEsol": -9.48, "PBEsol on the mesh": -9.46}, "principal_values_in_HSE06_MHz": [-31.1, -7.89, -7.42], "axis_of_b_in_HSE06": "0.23 0.32 0.92", "quadrupole_coupling_eQVzz/h_MHz": {"HSE06": 1.51, "DD-PBE0": 1.51, "r²SCAN": 1.49, "PBEsol": 1.54, "PBEsol on the mesh": 1.52}, "η_in_HSE06": 0.44}, {"nucleus": "¹¹⁵In", "count": 1, "place_Å": "-3.15 -0.84 1.12", "from_the_nearest_atom_with_the_most_spin_Å": 3.45, "neighbours": "5 O at 2.09 to 2.19 Å", "spin_on_each_atom": {"HSE06": 0.0, "DD-PBE0": 0.0, "r²SCAN": 0.0, "PBEsol": 0.001, "PBEsol on the mesh": 0.001}, "spin_in_its_sphere_in_HSE06": {"s": -0.001, "d": 0.001}, "isotropic_a_MHz": {"HSE06": -16.1, "DD-PBE0": -15.9, "r²SCAN": -16.4, "PBEsol": -14.4, "PBEsol on the mesh": -13.0}, "axial_b_MHz": {"HSE06": 0.96, "DD-PBE0": 0.97, "r²SCAN": 0.87, "PBEsol": 1.08, "PBEsol on the mesh": 1.08}, "principal_values_in_HSE06_MHz": [-17.5, -16.7, -14.2], "axis_of_b_in_HSE06": "0.87 0.02 -0.50", "quadrupole_coupling_eQVzz/h_MHz": {"HSE06": 291, "DD-PBE0": 290, "r²SCAN": 276, "PBEsol": 276, "PBEsol on the mesh": 276}, "η_in_HSE06": 0.23}, {"nucleus": "¹⁷O", "count": 1, "place_Å": "0.95 0.65 -3.02", "from_the_nearest_atom_with_the_most_spin_Å": 3.23, "neighbours": "4 In at 2.09 to 2.29 Å", "spin_on_each_atom": {"HSE06": 0.025, "DD-PBE0": 0.026, "r²SCAN": 0.029, "PBEsol": 0.032, "PBEsol on the mesh": 0.032}, "spin_in_its_sphere_in_HSE06": {"s": 0.001, "p": 0.023}, "isotropic_a_MHz": {"HSE06": -7.2, "DD-PBE0": -7.11, "r²SCAN": -7.89, "PBEsol": -6.89, "PBEsol on the mesh": -6.88}, "core's_part_of_a_in_HSE06_MHz": 3.76, "axial_b_MHz": {"HSE06": -4.53, "DD-PBE0": -4.57, "r²SCAN": -4.97, "PBEsol": -5.13, "PBEsol on the mesh": -5.21}, "principal_values_in_HSE06_MHz": [-16.3, -2.7, -2.64], "axis_of_b_in_HSE06": "-0.42 -0.29 0.86", "quadrupole_coupling_eQVzz/h_MHz": {"HSE06": -1.45, "DD-PBE0": -1.45, "r²SCAN": -1.37, "PBEsol": -1.33, "PBEsol on the mesh": -1.35}, "η_in_HSE06": 0.61}], "agreement_between_methods": {"about": "Each is against HSE06. The overlap is 1 − Σ|s − s′|/Σ(|s| + |s′|) over all atoms, and is 1 where their spins are the same. The counts and the mean are over the shells above that have a principal value of 5 MHz or more in HSE06, and the mean is of the changes' sizes, in the principal value whose axis lies nearest to that of HSE06's largest. DD-PBE0 has nearly HSE06's share of exact exchange in this host, so their agreement is little test.", "DD-PBE0": {"overlap_of_the_atoms'_spins": 1.0, "shells_with_the_same_sign_of_a": "8 of 8", "same_strongest_shell": true, "mean_change_in_the_largest_principal_value_percent": 1}, "r²SCAN": {"overlap_of_the_atoms'_spins": 0.98, "shells_with_the_same_sign_of_a": "8 of 8", "same_strongest_shell": true, "mean_change_in_the_largest_principal_value_percent": 10}, "PBEsol": {"overlap_of_the_atoms'_spins": 0.93, "shells_with_the_same_sign_of_a": "8 of 8", "same_strongest_shell": true, "mean_change_in_the_largest_principal_value_percent": 14}}, "host_crystal": {"space_group": "Ia-3", "primitive_cell_Å": ["5.0785 5.0785 5.0785", "5.0785 -5.0785 -5.0785", "-5.0785 5.0785 -5.0785"], "supercell_matrix": [[-1, 1, 0], [-1, -1, -2], [-1, -2, -1]], "nearest_image_Å": 14.4}, "run_times": ["a rough start in PBEsol or PBEsol+U, an HSE06 relaxation, and the couplings in HSE06 and then in the three other methods, and in PBEsol on a mesh, in VASP (160 atoms): 13,594 s on 32 vCPUs (AMD EPYC)."]}